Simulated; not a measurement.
{"formula": "Ba3Ta4MoO15", "space_group": "P4/mbm", "property": "electric field gradients and quadrupole couplings", "method": {"name": "r²SCAN+U (U = 2.7 eV on Mo)", "program": "dft", "known_error": "In our tests on 74 crystals, none a known magnet or with a U, 83 quadrupole couplings lay typically 10% from the measured ones, but small ones can be far off, and in four salts with nearly degenerate d orbitals Fe's Mössbauer splittings were mostly 1.6 to 3 times too large."}, "notes": ["Spin–orbit coupling is left out, which can move the gradients at and beside Ta. In our tests it moved some heavy elements' by next to nothing, and Bi's in Bi₂Se₃ by over half.", "The gradients are those of the magnetic state, whose order, uneven filling of the orbitals or slight distortion can give a site a gradient or an asymmetry that the structure's symmetry forbids. An NQR line leaves out the hyperfine field of that order, which would split it.", "The remaining notes are on the crystal's structure and ground state.", "r²SCAN+U can choose the wrong magnetic order, or give one to a crystal that really has none."], "caution": "Some of these results are doubtful; see the notes after them.", "structure": {"cell": {"a": 12.681, "c": 3.954}, "sites": [["Ba", "2a", 0, 0, 0], ["Ba", "4g", 0.1692, 0.6692, 0], ["Ta", "8j", 0.0736, 0.2153, 0.5], ["Mo", "2c", 0, 0.5, 0.5], ["O", "2d", 0, 0.5, 0], ["O", "4h", 0.283, 0.783, 0.5], ["O", "8i", 0.0811, 0.2052, 0], ["O", "8j", 0.0089, 0.6605, 0.5], ["O", "8j", 0.0663, 0.8598, 0.5]], "relaxed_in": "r²SCAN+U (U = 2.7 eV on Mo)", "starting_structure": "a calculated one from the Open Quantum Materials Database"}, "values": {"sites": null}, "ground_state": {"method": "r²SCAN+U", "program": "dft", "energy_above_hull_meV_per_atom": 17, "magnetic_order": "antiferromagnetic", "kind_of_order_is_decided_in_this_method": false}, "notes_on_the_results": {"notes": ["The gradients are for atoms at rest. Vzz is the tensor's principal value of largest size, in 10²¹ V/m², and η its asymmetry. C_Q is the size of eQVzz/h, for ¹⁷O, which has spin 5/2 and Q = −25.6 mb (Stone, IAEA, INDC(NDS)-0833, 2021). A site's number counts its element's sites in the structure's order. None is given as a value, since a gradient at O didn't settle.", "The gradient at O1 didn't settle, since its Vzz of about −1.57 changes by 0.99 on a coarser mesh of k-points.", "At O2, Vzz = −2.44 along c and η = 0.72, so ¹⁷O has C_Q = 1.51 MHz and its highest NQR line at 0.419 MHz.", "At O3, Vzz = +2.17 along c (towards a neighbouring Ta) and η = 0.68, so ¹⁷O has C_Q = 1.34 MHz and its highest NQR line at 0.375 MHz.", "At O4, Vzz = +2.61 at right angles to c (towards a neighbouring Mo) and η = 0.53, so ¹⁷O has C_Q = 1.62 MHz and its highest NQR line at 0.462 MHz.", "At O5, Vzz = +2.74 at right angles to c (towards a neighbouring Ta) and η = 0.09, so ¹⁷O has C_Q = 1.69 MHz and its highest NQR line at 0.507 MHz.", "By Löwdin's projections, O2's p orbital along the axis of Vzz holds 1.70 electrons, and the two across it 1.65 each on average; O4's p orbital along the axis of Vzz holds 1.60 electrons, and the two across it 1.68 each on average; O5's p orbital along the axis of Vzz holds 1.62 electrons, and the two across it 1.68 each on average. These counts move charge from anions to cations, so they compare only between sites with like neighbours, and to about 0.03 electron. In our tests an imbalance of under 0.2 electron followed the gradient poorly.", "Vzz at other sites: Ba1 +0.39, Ba2 +9.36, Ta +10.9, Mo −1.25. Vzz at Mo is unsure, since it changes much with the k-points.", "At another element's site that isn't called unsure, a coarser mesh of k-points may change the gradient by up to a quarter, or by 0.04 × 10²¹ V/m² where it is small.", "The remaining notes are on the crystal's structure and ground state.", "The magnetic order is undecided, since the lowest states are too close to rank with confidence.", "The electrons with a U may settle in several states, and this is the lowest that a search found in this cell.", "The ground state's Fermi level lies about 1.4 eV above a gap of about 1.0 eV, with 4 electrons between them for every 46 atoms.", "The crystal comes out as a metal with its U, which suits insulators: a U favours moments, and an order of charges or orbitals that would open a gap can be missed."]}, "run_times": {"this_property": ["r²SCAN+U single point with electric field gradients, 2 runs (46 atoms, spin-polarised): 4.9 min (108 k-points) and 5.6 min (144 k-points) on 16 vCPUs (Intel Xeon).", "r²SCAN+U single point (46 atoms, 144 k-points, spin-polarised): 5.5 min on 16 vCPUs (Intel Xeon).", "Together these used 4.3 vCPU-hours."]}}